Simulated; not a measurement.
{"formula": "CuH10C10P2O2I", "space_group": "C2", "property": "refractive index and optical absorption", "method": {"name": "r²SCAN+rVV10 by independent particles, moved to HSE06's gap, without excitons, local fields, phonons or spin–orbit coupling", "program": "dft", "known_error": "In our tests on 54 crystals with direct gaps over 1.2 eV, it missed the refractive index measured below the gap by 3% on average, while Abbe numbers were about a quarter too high, and absorption near the edge was often only half the measured."}, "notes": ["Local fields would lower the index and the absorption most for light polarised perpendicular to its chains. If p, d or f levels of I form a band edge, spin–orbit coupling mixes them, which can brighten a weak or forbidden transition, though not one that parity forbids, and can shrink the spread between polarisations.", "The onsets share the error of HSE06's gap. In our tests on 80 compounds of Cu or Ag, HSE06 missed the measured gap by 0.35 eV on average, and was usually too narrow.", "Coordinates of k are in the reciprocal axes of the conventional cell.", "The remaining notes are on the crystal's structure and ground state.", "r²SCAN binds monovalent Cu in halides too weakly against divalent Cu and the metal, by 0.3 to 0.5 eV for each Cu atom in our tests against measurement. So it makes the real CuCl, CuBr and CuI unstable, and halides with less Cu too stable.", "r²SCAN+rVV10 puts Cu's and Ag's filled d levels too high, so such a compound's gap is typically 0.6 to 1.1 eV too narrow, and can close."], "caution": "Some of these results are doubtful; see the notes after them.", "values": {"refractive_index_at_long_wavelengths": 1.99, "electronic_permittivity": 3.96, "refractive_index_at_589_nm": 2.09, "refractive_index_at_589_nm_by_polarisation": {"at 23° from c": 1.81, "along b": 2.19, "at 22° from a": 2.25}, "birefringence_at_long_wavelengths": 0.354, "birefringence_at_589_nm": 0.434, "abbe_number": 12, "onset_of_direct_absorption_at_1_per_μm_eV": 3.45, "onset_above_band_gap_eV": 0.44, "onset_of_direct_absorption_at_10_per_μm_eV": 3.58, "direct_absorption_at_589_nm_per_μm": 0, "efficiency_of_an_ideal_solar_cell_0.5_μm_thick_by_direct_absorption_percent": 1.2}, "structure": {"cell": {"a": 21.268, "b": 7.343, "c": 4.028, "beta": 91.37}, "sites": [["Cu", "2a", 0, 0.0002, 0], ["H", "4c", 0.0609, 0.4568, 0.1776], ["H", "4c", 0.12, 0.8647, 0.6324], ["H", "4c", 0.1587, 0.6186, 0.0729], ["H", "4c", 0.2458, 0.1655, 0.604], ["H", "4c", 0.2475, 0.4727, 0.809], ["C", "4c", 0.0986, 0.3865, 0.0533], ["C", "4c", 0.1538, 0.0985, 0.7557], ["C", "4c", 0.1542, 0.4774, 0.9945], ["C", "4c", 0.2045, 0.2165, 0.7267], ["C", "4c", 0.2049, 0.3948, 0.8417], ["P", "4c", 0.0849, 0.1631, 0.9502], ["O", "4c", 0.1604, 0.9279, 0.6308], ["I", "2b", 0, 0.7652, 0.5]], "relaxed_in": "r²SCAN+rVV10", "starting_structure": "a measured one from the Crystallography Open Database"}, "ground_state": {"method": "r²SCAN+rVV10", "program": "dft", "energy_above_hull_meV_per_atom": 258, "magnetic_order": "none"}, "notes_on_the_results": {"notes": ["Every transition is moved up by 0.76 eV, which makes the least direct gap 3.45 eV, as in HSE06. The band gap in HSE06 is 3.01 eV, and without phonons nothing is absorbed between the two.", "The transition across r²SCAN+rVV10's least direct gap, at the zone-boundary point k = (1, 0, 0), is weak: its Kane energy 2|p|²/m is 0.71 eV, as a mean over polarisations. The first transition at that point whose mean Kane energy is 1 eV or more lies 0.56 eV higher.", "Some polarisation reaches 1 per μm at 3.45 eV, and at 3.60 eV all of them do, a spread of 0.15 eV. The first polarisation lies at 42° from c and the last at 38° from c, 81° apart.", "Up to 10 eV, the mean ε₂, smoothed, has 5 peaks, of which the lowest in energy and the most prominent are 5.5 at 4.0 eV, 5.0 at 5.2 eV, 4.1 at 5.8 eV and 3.1 at 7.6 eV.", "Sunlight (AM1.5G) offers 1.8 mA/cm² above the band gap of 3.01 eV, of which a film 500 nm thick on a mirror, with no reflection at its front, absorbs 0.5 by direct transitions. With only the radiative loss of a perfect absorber with that gap, a film's efficiency would be 1.2%. With so indirect a gap a real film also absorbs with a phonon's help, as silicon does, and could be far more efficient.", "Spin–orbit coupling, which is left out, narrows the least direct gap by 0.06 eV, and may move the onsets by as much."]}, "run_times": {"this_property": ["HSE06 single point with band energies (26 atoms, 30 k-points, bands at 5 k-points): 45 s on 16 vCPUs (AMD EPYC).", "r²SCAN+rVV10 single point with independent-particle optics, 2 runs (26 atoms, 60 k-points): 22 s (1 k-point for the optics, 39 empty bands) and 2.6 min (71 empty bands) on 16 vCPUs (AMD EPYC).", "Together these used 59 vCPU-minutes."]}}